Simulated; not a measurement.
{"film": "amorphous In–Zn oxide (In:Zn = 1:3)", "defect": "an oxygen vacancy", "method": "Plane-wave PAW DFT in VASP 6.6.1, with the potentials In_d, Ga_d_GW, Zn, O and H, at 450 eV, in a periodic amorphous cell of about 72 metal atoms, made self-consistent at the one k-point (¼, ¼, ¼). Each run begins with a rough one in PBEsol, which in a charged cell gives a BRMIX warning, as it starts from neutral atoms. Every run is a single point at a structure that r²SCAN relaxed in our DFT code, in a cell that a learned potential had quenched. A defect's structure is a minimum from a search about one site. It needn't be the lowest there, nor its charge the stable one. The cell has one defect for about 100 O, and a uniform background cancels any charge. Its O are matched to the perfect film's by the least movement, which also names any vacant site, and a distance from the defect is from the nearest of that site and its H. The O K edge is the absorption of X-rays by one O's 1s electron, in the dipole approximation, as the mean of three polarisations. The cell is made self-consistent, without spin, with a whole 1s electron or half of one taken from that O and from the cell, in the meta-GGA r²SCAN or LAK. With that density held, the empty levels are found at four special k-points. A line's energy is its level, plus the cost in total energy of the whole hole in the same functional, plus one constant for each method, which puts crystalline ZnO's highest peak at 537.6 eV, the median of seven published spectra, which span 1.1 eV. Lines are Gaussians, 1 eV wide at half height, and there are no vibrations or excitations of a second electron. Everything is for 528 to 548 eV. The edge is where the cross-section first reaches 0.25 Mb, the mean energy is weighted by it, and a peak is a maximum that stands out by 3% of the highest. An initial-state shift is the depth of r²SCAN's 1s level with no hole, less the mean in the perfect cell. For that, the levels of the half of the atoms that lie furthest from the defect are aligned with the perfect cell's. The O is the hydroxyl's, or at a vacancy the one within 4 Å whose level the vacancy changes most, up or down. It's compared with the O at the same site of the perfect film. A film's spectrum would be the mean over all its O. In, Ga and Zn count as bonded to O within 2.65, 2.35 and 2.5 Å, and to H within 2.45, 2.2 and 2.25, and H to O within 1.3.", "film's_making": "The film is modelled by 7 cubic, periodic and stoichiometric cells of 153 atoms, with no surface and no hydrogen of their own. A learned potential cooled each from a melt, at 30 K/ps from 1,900 to 700 K, at no pressure. Most compositions were cooled more slowly, but those like this one then tend to crystallise. 3 more of this film's cells were dropped for beginning to crystallise. r²SCAN relaxed the cells to zero pressure, though a cube keeps a shear stress of about 1 GPa, and aged them: it put a vacancy (neutral, and +2) or a proton at each O, or a hydride beside each metal atom, relaxed, undid that and relaxed again, and kept any form that was over 0.04 eV lower with no O–O or metal–metal bond. A wider search can still find lower ones. A sputtered or ALD film isn't made so, and its structure may differ.", "known_errors": "At three sites in r²SCAN with a whole hole, a 3×3×3 mesh in place of the four k-points changed the cross-section by 1% on average, and moved the edge and peaks by at most 0.1 eV, though a faint peak can come or go. No larger cell was tried, and no second code has repeated a spectrum.", "lab_check": "Six measured peaks of crystalline β-Ga₂O₃, In₂O₃ and Mg(OH)₂ were compared with our nearest ones. On the scale that we had fixed beforehand, from the highest peaks of ZnO and MgO, r²SCAN's with a whole hole were 1.0 eV off on average, or 30% of the peaks' spacing, which misses our bar of 15%. That matched different peaks of MgO, so after seeing the spectra we set the scale here on ZnO alone. On it the miss is 0.5 eV (15%) with a whole hole in either functional, which is no fresh test. Half a hole does as well on the oxides, but gives no separate first peak in the hydroxide. The heights weren't checked, and we found no measured spectrum of a film like these or of a defect.", "series": "O K edges: oxygen vacancies in amorphous In–Zn oxide (In:Zn = 1:3)", "cell": {"name": "cell 1, site 94", "atoms_with_no_defect": "In18 Zn54 O81", "side_Å": 12.35, "film's_density_g/cm³": 6.03}, "charge": "0", "metals_about_the_vacant_site_in_the_perfect_film": "In2Zn", "atoms_within_4_Å_of_the_defect_or_described_below,_by_their_numbers_in_this_cell,_xyz_in_Å": "the vacant site: 0.00 0.00 0.00; Zn 62: 0.88 0.21 -1.34; In 11: -0.82 1.46 0.90; In 7: 0.28 -1.36 1.81; Zn 46: -0.85 -2.23 -1.18; O 129: -1.56 -0.51 2.14; O 123: 0.01 -1.09 -2.48; O 135: 0.83 1.40 2.35; O 116: 2.25 -0.92 1.53; O 127: -0.15 -2.96 0.52; Zn 48: 2.46 1.13 1.42; O 94: 1.20 2.08 -1.91; O 113: -2.57 -1.65 -0.47; O 145: -2.87 1.34 0.25; O 90: 2.77 -0.73 -1.64; Zn 35: -3.12 0.04 -1.30; O 151: -0.81 3.42 -0.41; Zn 28: 3.29 -1.70 0.04; Zn 31: -3.03 -1.68 1.48; Zn 71: 2.13 3.17 -0.54; O 143: 3.57 1.79 -0.02", "about_this_form": ["In r²SCAN this form's highest filled level lies over the conduction edge or within 0.3 eV of it, so in a larger cell the band may take its electrons."], "O": "atom 129", "is": "the most changed O within 4 Å", "neighbours_(and_how_many_O_each_metal_has)": "Zn at 1.99 Å (4 O), In at 2.06 Å (4 O), In at 2.18 Å (5 O), In at 2.44 Å (5 O)", "from_the_defect_Å": 2.7, "in_the_perfect_film": "Zn at 1.98 Å (4 O), In at 2.10 Å (5 O), In at 2.13 Å (5 O), In at 2.40 Å (6 O)", "moved_from_there_Å": 0.1, "initial-state_shift_in_r²SCAN_eV": 0.05, "of_which_the_change_from_the_perfect_film_eV": 0.3, "absorption_in_the_perfect_film": {"cross-section_in_Mb_at_every_0.5_eV_from_528_eV": {"r²SCAN, whole hole": "0.00 0.00 0.00 0.00 0.01 0.03 0.08 0.18 0.34 0.52 0.63 0.70 0.75 0.73 0.77 0.93 1.15 1.28 1.12 0.84 0.67 0.59 0.54 0.51 0.48 0.42 0.39 0.40 0.38 0.33 0.31 0.29 0.26 0.26 0.27 0.28 0.29 0.31 0.33 0.35 0.37", "r²SCAN, half a hole": "0.00 0.00 0.00 0.01 0.03 0.06 0.14 0.26 0.40 0.51 0.61 0.70 0.68 0.65 0.74 0.96 1.29 1.48 1.37 1.13 0.96 0.83 0.75 0.69 0.59 0.53 0.54 0.52 0.47 0.42 0.38 0.33 0.31 0.31 0.31 0.32 0.33 0.34 0.37 0.39 0.42", "LAK, whole hole": "0.00 0.00 0.00 0.00 0.01 0.03 0.08 0.18 0.34 0.50 0.58 0.66 0.74 0.73 0.77 0.92 1.15 1.27 1.07 0.78 0.62 0.56 0.52 0.50 0.46 0.40 0.37 0.38 0.36 0.32 0.30 0.28 0.26 0.25 0.27 0.28 0.29 0.30 0.32 0.34 0.36"}, "peaks_in_eV_(and_Mb)": {"r²SCAN, whole hole": "536.5 (1.28)", "r²SCAN, half a hole": "533.6 (0.70), 536.5 (1.48)", "LAK, whole hole": "536.4 (1.27)"}, "edge_eV": {"r²SCAN, whole hole": 531.75, "r²SCAN, half a hole": 531.48, "LAK, whole hole": 531.74}, "mean_energy_eV": {"r²SCAN, whole hole": 538.2, "r²SCAN, half a hole": 538.38, "LAK, whole hole": 538.2}}, "absorption_with_the_defect": {"cross-section_in_Mb_at_every_0.5_eV_from_528_eV": {"r²SCAN, whole hole": "0.00 0.00 0.00 0.00 0.02 0.07 0.18 0.34 0.51 0.61 0.61 0.59 0.61 0.70 0.85 0.94 1.02 1.09 0.98 0.79 0.71 0.68 0.56 0.44 0.40 0.37 0.36 0.38 0.38 0.34 0.33 0.31 0.28 0.27 0.29 0.30 0.31 0.34 0.36 0.36 0.37", "r²SCAN, half a hole": "0.00 0.00 0.00 0.03 0.08 0.15 0.28 0.46 0.58 0.64 0.64 0.58 0.58 0.71 0.92 1.07 1.18 1.21 1.12 1.02 1.02 0.90 0.71 0.59 0.50 0.46 0.48 0.48 0.45 0.43 0.40 0.35 0.33 0.33 0.34 0.34 0.36 0.38 0.38 0.39 0.41", "LAK, whole hole": "0.00 0.00 0.00 0.00 0.02 0.08 0.19 0.34 0.49 0.57 0.56 0.57 0.62 0.71 0.84 0.92 1.01 1.07 0.92 0.73 0.67 0.66 0.54 0.43 0.38 0.36 0.34 0.36 0.36 0.34 0.32 0.30 0.28 0.27 0.28 0.29 0.31 0.34 0.35 0.35 0.36"}, "peaks_in_eV_(and_Mb)": {"r²SCAN, whole hole": "536.5 (1.09)", "r²SCAN, half a hole": "532.8 (0.65), 536.4 (1.22)", "LAK, whole hole": "536.4 (1.07)"}, "edge_eV": {"r²SCAN, whole hole": 531.24, "r²SCAN, half a hole": 530.92, "LAK, whole hole": 531.23}, "mean_energy_eV": {"r²SCAN, whole hole": 538.15, "r²SCAN, half a hole": 538.18, "LAK, whole hole": 538.15}}, "change_from_the_perfect_film_eV": {"edge": {"r²SCAN, whole hole": -0.51, "r²SCAN, half a hole": -0.57, "LAK, whole hole": -0.51}, "mean energy": {"r²SCAN, whole hole": -0.05, "r²SCAN, half a hole": -0.2, "LAK, whole hole": -0.05}}, "run_times": ["r²SCAN ground state, with core levels and field gradients, in VASP, 2 runs (152 to 153 atoms): 309 to 464 s each on 16 vCPUs (AMD EPYC).", "r²SCAN single point with a core hole, and its absorption at that density, in VASP, 2 runs (152 to 153 atoms): 1,154 to 1,182 s each on 16 vCPUs (Intel Xeon).", "r²SCAN single point with half a core hole, and its absorption at that density, in VASP, 2 runs (152 to 153 atoms): 1,326 to 1,390 s each on 16 vCPUs (AMD EPYC).", "LAK single point with a core hole, and its absorption at that density, in VASP, 2 runs (152 to 153 atoms): 1,320 to 1,971 s each on 16 vCPUs (AMD EPYC, Intel Xeon).", "LAK ground state, with core levels and field gradients, in VASP, 2 runs (152 to 153 atoms): 387 to 747 s each on 16 vCPUs (AMD EPYC, Intel Xeon)."]}